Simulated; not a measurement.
{"formula": "Na3ReO5", "space_group": "P3_121", "property": "relaxed structure and formation energy", "method": {"name": "r²SCAN", "program": "dft", "known_error": "On oxides and halides in our tests, it missed measured formation enthalpies by 0.07 eV per atom and volumes by 1% on average. Its competing phases and elements may have used any of our builds. Put on one zero, their energies agreed within 0.13 meV per atom in nine of ten, but about one magnetic run in fifty ended in another state."}, "notes": ["The values with spin–orbit coupling rest on a further run, with no atom moved. All the others leave it out.", "The hull is built from a list of measured and predicted phases of these elements, in the same method. Most of those were relaxed by a learned potential and then loosely by DFT, which in a few left the potential's cell as it was.", "In our tests the cohesive energies of 22 transition metals missed by 0.4 eV per atom on average, and a compound carries its elements' errors in proportion.", "A label such as Na1 counts that element's sites, in the structure's order.", "The formation energy is relative to bcc Na, hcp Re and O₂ molecules.", "Our list of phases has no other structure of this formula, so none was compared.", "The gap in r²SCAN is typically 20 to 30% too narrow, by our tests."], "structure": {"cell": {"a": 5.492, "c": 13.563}, "sites": [["Na", "3a", 0.2772, 0, "1/3"], ["Na", "6c", 0.0755, 0.3771, 0.9175], ["Re", "3b", 0.3773, 0, "5/6"], ["O", "3b", 0.7003, 0, "5/6"], ["O", "6c", 0.1605, 0.8372, 0.9405], ["O", "6c", 0.1675, 0.6609, 0.7705]], "relaxed_in": "r²SCAN", "before_relaxation": {"source": "a measured one from the Crystallography Open Database", "space_group": "P3_1", "cell": {"a": 5.544, "c": 13.58}, "sites": [["Na", "3a", 0.0155, 0.2899, 0], ["Na", "3a", 0.0565, 0.3738, 0.2479], ["Na", "3a", 0.3667, 0.072, 0.4127], ["Re", "3a", 0.0008, 0.3759, 0.4994], ["O", "3a", 0.1621, 0.8365, 0.2732], ["O", "3a", 0.1839, 0.6695, 0.1032], ["O", "3a", 0.3049, 0.303, 0.8346], ["O", "3a", 0.3121, 0.1587, 0.0627], ["O", "3a", 0.5099, 0.333, 0.2314]]}}, "values": {"formation_energy_eV_per_atom": -1.944, "energy_above_hull_meV_per_atom": 0, "cohesive_energy_eV_per_atom": 4.72, "band_gap_eV": 2.92, "gap_is_direct": false, "least_direct_gap_eV": 2.93, "density_g_per_cm3": 4.71, "volume_Å3_per_atom": 13.12, "magnetic_order": "none", "formation_energy_with_spin_orbit_eV_per_atom": -1.937, "band_gap_with_spin_orbit_eV": 2.87, "least_direct_gap_with_spin_orbit_eV": 2.88, "dimensions_of_bonding": 3, "is_polar": false, "nearest_neighbours_Å": {"Re–O": 1.77, "Na–O": 2.3}, "neighbours": {"Na1": "6 O (4 at 2.31 and 2 at 2.76 Å)", "Na2": "7 O (5 at 2.30 to 2.50 and 2 at 2.82 to 3.04 Å) [1 more O at 3.24 Å]", "Re": "5 O (1 at 1.77, 2 at 1.81 and 2 at 1.84 Å)", "O1": "1 Re at 1.77 Å and 4 Na (2 at 2.36 and 2 at 2.76 Å)", "O2": "1 Re at 1.81 Å and 3 Na (1 at 2.30, 1 at 2.31 and 1 at 2.35 Å)", "O3": "1 Re at 1.84 Å and 5 Na (3 at 2.31 to 2.50 and 2 at 2.82 to 3.04 Å)"}, "shortest_distances_of_other_pairs_Å": {"Na–Re": 3.18, "Na–Na": 3.28}, "lowest_mixture_of_other_formulas": [{"formula": "Na5ReO6", "space_group": "C2/m", "share_of_atoms": 0.667, "formation_energy_eV_per_atom": -1.912, "structure_is_from": "the Materials Project"}, {"formula": "NaReO4", "space_group": "I4_1/a", "share_of_atoms": 0.333, "formation_energy_eV_per_atom": -1.983, "structure_is_from": "the Materials Project"}], "energy_above_that_mixture_meV_per_atom": -9}, "measured": ["Measured at an unlisted temperature, in space group P3_1: a = 5.544 Å and c = 13.580 Å (Vielhaber and Hoppe, Zeitschrift für anorganische und allgemeine Chemie 610, 7, 1992; COD 1536031). The relaxed volume is 2.0% smaller. The relaxed crystal is more symmetric than the measured one: its cell's shape differs by strains of up to 0.5%, and its atoms are displaced by up to 0.10 Å.", "Measured on Na3ReO5 (P31): volume 13.39 Å³/atom (diffraction)."], "notes_on_the_results": {"notes": ["DFT reaches this structure both by itself and after a learned potential has taken the relaxation's first steps. No distortion of lower symmetry was looked for, except any that an order of spins or orbitals brings, so the crystal may be unstable against one.", "The crystal's relaxation began in space group P3_1 with 27 atoms in the primitive cell, and ended within 0.03 Å of the higher symmetry of space group P3_121.", "Through its 6 O, Na1 shares edges with 8 Na, and corners with 2 Na (Na–O–Na 143°) and 6 Re. Through its 7 O, Na2 shares edges with 9 Na and 3 Re, and corners with 5 Na and 1 Re. Through its 5 O, Re shares edges with 6 Na, and corners with 8 Na.", "The relaxed crystal is itself among the listed phases, one from the Materials Project, and the Materials Project or the COD lists a sample in its space group.", "No moments survive from a start with parallel spins.", "The band gap is indirect, from a point near k = (0.03, 0.25, 0.44) to M. The least direct gap lies at L. Here k is in the reciprocal axes of the conventional cell."]}, "run_times": {"relaxation_and_ground_state": ["The learned potential PET-MAD, first guess at the structure, which DFT may not use (27 atoms): 13 s on 4 vCPUs (AMD EPYC).", "r²SCAN single point (27 atoms, 36 k-points, spin-polarised): 12 s on 16 vCPUs (AMD EPYC).", "r²SCAN single point, 2 runs (27 atoms, 32 k-points): 17 s and 33 s (spin-polarised) on 4 vCPUs (AMD EPYC).", "r²SCAN relaxation, 3 runs (27 atoms): from 11 s (32 k-points, 5 steps) to 15 s (147 k-points, 2 steps) on 16 vCPUs (AMD EPYC), summing to 40 s.", "r²SCAN single point with band energies, 2 runs (27 atoms, 36 k-points): 14 s (bands at 42 k-points) and 23 s (bands at 57 k-points) on 16 vCPUs (AMD EPYC).", "r²SCAN+SOC single point with band energies (27 atoms, 32 k-points, bands at 9 k-points): 26 s on 16 vCPUs (AMD EPYC).", "Together these used 35 vCPU-minutes."]}}